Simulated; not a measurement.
{"formula": "Mn2O3", "space_group": "R-3", "property": "relaxed structure and formation energy", "method": {"name": "r²SCAN+U (U = 1.7 eV on Mn)", "program": "dft", "known_error": "On oxides and halides with a U in our tests, it missed measured formation enthalpies by 0.03 eV per atom and volumes by 1% on average. Its competing phases and elements may have used any of our builds. Put on one zero, their energies agreed within 0.13 meV per atom in nine of ten, but about one magnetic run in fifty ended in another state."}, "notes": ["A learned potential took the relaxation's first steps, and DFT finished it. No distortion of lower symmetry was looked for, except any that an order of spins or orbitals brings, so the crystal may be unstable against one.", "The hull is built from a list of measured and predicted phases of these elements, in the same method. Most of those were relaxed by a learned potential and then loosely by DFT, which in a few left the potential's cell as it was.", "The energies of the metals with a U, and of O₂, F₂ and Cl₂, each have a shift that is fitted to measured formation enthalpies.", "A label such as Mn1 counts that element's sites, in the structure's order.", "A crystal with this formula and space group has been made, but this one began from another, predicted structure, and needn't have the same arrangement of atoms.", "The formation energy is relative to Mn's fitted energy and O₂'s fitted energy.", "Its gap is called direct or indirect in the zone of the magnetic cell, which is twice as large as the crystal's primitive cell and folds its bands.", "In our tests on oxides, the gap in r²SCAN with a U missed measured ones by 0.5 eV on average, and was about as often too wide as too narrow.", "r²SCAN+U can choose the wrong magnetic order, or give one to a crystal that really has none."], "structure": {"cell": {"a": 5.006, "c": 14.191}, "sites": [["Mn", "6c", 0, 0, 0.1372], ["Mn", "6c", 0, 0, 0.3403], ["O", "18f", 0.0136, 0.3801, 0.9244]], "relaxed_in": "r²SCAN+U (U = 1.7 eV on Mn)", "before_relaxation": {"source": "a calculated one from the Open Quantum Materials Database", "space_group": "R-3", "cell": {"a": 5.073, "c": 13.954}, "sites": [["Mn", "6c", 0, 0, 0.1406], ["Mn", "6c", 0, 0, 0.3434], ["O", "18f", 0.0176, 0.3755, 0.9211]]}}, "values": {"formation_energy_eV_per_atom": -1.989, "energy_above_hull_meV_per_atom": 29, "band_gap_eV": 1.4, "gap_is_direct": false, "least_direct_gap_eV": 1.42, "density_g_per_cm3": 5.11, "volume_Å3_per_atom": 10.27, "magnetic_order": "antiferromagnetic", "kind_of_order_is_decided_in_this_method": true, "net_moment_μB_per_formula_unit": 0.0, "dimensions_of_bonding": 3, "is_polar": false, "nearest_neighbours_Å": {"Mn–O": 1.9}, "neighbours": {"Mn1": "6 O (3 at 2.06 and 3 at 2.29 Å) [MnO₆ octahedron, uneven bonds, angles 70 to 103°]", "Mn2": "6 O (3 at 1.90 and 3 at 1.92 Å) [MnO₆ octahedron, angles 81 to 96°]", "O": "4 Mn at 1.90 to 2.29 Å"}, "shortest_distances_of_other_pairs_Å": {"Mn–Mn": 2.88}, "lowest_mixture_of_other_formulas": [{"formula": "Mn5O8", "space_group": "C2/m", "share_of_atoms": 0.65, "formation_energy_eV_per_atom": -1.976, "structure_is_from": "the Materials Project"}, {"formula": "Mn3O4", "space_group": "I4_1/amd", "share_of_atoms": 0.35, "formation_energy_eV_per_atom": -2.061}], "energy_above_that_mixture_meV_per_atom": 17}, "measured": ["Measured on Mn2O3 (ζ, perovskite, P-1): band gap 0.45 eV (direct).", "Measured on Mn2O3 (bixbyite, Tl2O3 type, Ia-3): density 5.032 g/cm³ (298 K, X-ray density).", "Measured on Mn2O3 (phase not stated): density 4.9 g/cm³.", "Measured on Mn2O3 (bixbyite, Ia-3): density 5.1 g/cm³.", "Measured on Mn2O3 (Sc2O3 type, Ia-3): formation enthalpy -228.7 kcal/mol (298 K).", "Measured on Mn2O3 (cubic, Ia-3): formation enthalpy -959 kJ/mol.", "Measured on Mn2O3 (cubic, Ia-3): formation enthalpy -958 kJ/mol (298 K).", "Measured on Mn2O3 (Ia-3): volume 10.45 Å³/atom (diffraction).", "Measured on Mn2O3 (Ia-3): volume 10.48 Å³/atom (diffraction).", "Measured on Mn2O3 (Ia-3): volume 10.43 Å³/atom (diffraction)."], "notes_on_the_results": {"notes": ["Through its 6 O, each Mn shares a face with 1 Mn, edges with 3 Mn, and corners with 9 Mn (Mn–O–Mn 120 to 140°).", "The crystal lies 29 meV per atom above another structure of this formula, a measured one (COD 9007520) in space group Pbca. That structure has a formation energy of −2.018 eV per atom and 10.6 Å³ per atom, and is listed with 80 atoms in its primitive cell. On its own mesh of k-points, that structure's gap is 0.1 eV in r²SCAN+U (a full calculation may find another magnetic order, and a gap that differs by about 1 eV).", "Occupations of the d shells' natural orbitals, out of 1 for each spin, with U = 1.7 eV on Mn: Mn1, majority 0.99 × 3, 0.96 × 2 and minority 0.10 × 2, 0.04, 0.03 × 2; Mn2, majority 0.99 × 3, 0.49 × 2 and minority 0.32 × 2, 0.14 × 2, 0.12."]}, "run_times": {"relaxation_and_ground_state": ["The learned potential PET-OMat, first guess at the structure, which DFT may not use (10 atoms): 9 s on 4 vCPUs (AMD EPYC).", "r²SCAN+U single point, 12 runs (spin-polarised): from 7 s (10 atoms, 128 k-points, light settings) to 15 s (10 atoms, 98 k-points) on 4 vCPUs (Intel Xeon), summing to 1.9 min.", "r²SCAN+U single point, 12 runs (spin-polarised): from 7 s (20 atoms, 64 k-points, light settings) to 14 s (20 atoms, 256 k-points) on 16 vCPUs, summing to 1.7 min.", "r²SCAN+U relaxation, 7 runs (spin-polarised): from 7 s (10 atoms, 98 k-points, 9 steps) to 14 s (20 atoms, 48 k-points, 8 steps) on 16 vCPUs (AMD EPYC), summing to 71 s.", "r²SCAN+U single point with band energies, 2 runs (20 atoms, 256 k-points, spin-polarised): 13 s (bands at 14 k-points) and 14 s (bands at 46 k-points) on 16 vCPUs.", "Together these used 61 vCPU-minutes."]}}